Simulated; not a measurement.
{"formula": "SrPtSb", "space_group": "I4_1md", "property": "Bader charges", "method": {"name": "r²SCAN+rVV10, with Bader's analysis of the density", "program": "our DFT code", "known_error": "In our tests on over 100 crystals, our DFT code's and VASP's mean charges of an element differed by 0.01 e in the median, and by about 0.3 e at most, in perchlorates, where our DFT code's match a calculation with all the electrons."}, "notes": ["A Bader charge is not an oxidation state: in a salt it's usually smaller, and in an alloy it also counts how the atoms share the space.", "Our own script averages the atoms' charges, and gives any maximum of the density on a bond between two like atoms of a non-metal or metalloid to those atoms.", "Electrons between the atoms, as in an electride, count as an atom's unless the density has a maximum there.", "The values leave out spin–orbit coupling."], "structure": {"cell": {"a": 4.476, "c": 15.806}, "sites": [["Sr", "4a", 0, 0, 0], ["Pt", "4a", 0, 0, 0.4184], ["Sb", "4a", 0, 0, 0.5832]], "relaxed_in": "r²SCAN+rVV10", "starting_structure": "a calculated one from the Alexandria database"}, "values": {"mean_charges_e": {"Sr": 1.44, "Pt": -1.2, "Sb": -0.25}, "mean_basin_volumes_Å3": {"Sr": 19.1, "Pt": 30.4, "Sb": 29.6}}, "ground_state": {"method": "r²SCAN+rVV10", "program": "our DFT code", "energy_above_hull_meV_per_atom": 0, "magnetic_order": "none"}, "run_times": {"this_property": ["Our DFT code, r²SCAN+rVV10 single point with Bader charges (6 atoms, 576 k-points): 25 s on 4 vCPUs (AMD EPYC)."]}}